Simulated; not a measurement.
{"defect": "a dangling bond on C, backed by three C", "passivant": "H", "place": "0.9 Å into the diamond from interface 1, diamond(111) under SiO₂", "stack": "SiO₂ on diamond(111)", "series": ["H on the dangling bonds in a stack of SiO₂ on diamond(111)"], "model": "The clean cell has 294 atoms and is 10.1 × 11.0 Å in the plane. It repeats 10 Å of diamond and 10 Å of amorphous SiO₂, with no vacuum. In the plane the diamond has r²SCAN's lattice constant (a = 3.560 Å). The film is one small, fully bonded network of about 2.2 g/cm³, which stands in for the glass. Each face has 18 C–O bonds to the film. In r²SCAN the oxide's conduction band lies under the diamond's. The cell is one of 48 networks that were annealed by switching bonds under a model of springs, with four H atoms on chosen sorts of site. The learned potential PET-MAD relaxed the lowest, and r²SCAN chose among eight for a low energy, a clean gap, a small field in the channel and a usual density. The cell was aged until 47 anneals and pushes with PET-MAD proposed nothing that r²SCAN put 0.01 eV lower. r²SCAN then relaxed its atoms and its period. A real interface has many local structures, and this is only one.", "method": "Plane-wave PAW DFT in our DFT code, with waves that fade out about a cutoff of 510 eV and end at 561, the one k-point (¼, ¼, ¼) and 0.01 eV of Gaussian smearing. The meta-GGA r²SCAN and the screened hybrid HSE06 each relaxed all the atoms, at a fixed lattice. The learned potential PET-MAD, which knows no charge, relaxed 12 starts of the bare defect and 13 with the passivant, and proposed their forms. Rough neutral single points, and then the relaxed states' orbitals, suggested which charges could be stable with the Fermi level between about -1.6 and 5.3 eV on HSE06's scale below. No charge past ±4 was tried, nor past ±2 in a cell that differs from the clean one only by an O atom or an added H. r²SCAN relaxed the likeliest forms, and any that were built by rule, with the charge +1, 0 or −1 when bare and 0 with the passivant. In each charge that the passivated one held, it also relaxed any new form among the lowest two that another learned potential found from those forms and 32 or more distortions. HSE06 relaxed the lowest of them, and further starts. Each charge's lowest state was then solved again with a free spin and a search for lower electronic states. A charge counts only if it stays at the defect, and its periodic images are removed by this study's own solution of Komsa and Pasquarello's model for layered dielectrics. The single points are only of the charges that HSE06 holds. So small a cell can't show a shallow level. A layer's band edges are calculated apart, in the same functional on a k-mesh, and lined up by the potential at its inner atoms. They are the bulk material's, and lack a thin layer's confinement, though a monolayer's are those of the lone sheet. A crystal's have r²SCAN's shift from spin–orbit coupling, which nothing else has, and a glass's lie in the tails of its bands. No energy has vibrations or temperature.", "known_errors": "Against 10 measured activation energies of H₂'s reaction with dangling bonds and of the H's loss, with zero-point terms, HSE06 was 0.35 eV off on average (16% of their size). That missed our marks, but beat predicting no change between like cases. The others' mean misses were: HISS 0.36 eV (17%), r²SCAN 0.39 eV (18%). At the Si and Ge of a channel, its barriers counted from H₂ in the gas were on average 0.33 eV too low (21%), and its energies to free an H atom 0.48 eV too high (18%). Some of the measured barriers count from H₂ dissolved in the oxide, which could move that first error by 0.1 eV (6%) either way. Those are all in Si, SiGe, SiC or SiO₂, and no other material's, passivant's or step's energy was checked. r²SCAN's anharmonic X–H stretches were on average 2.6% from 12 measured ones, some of them on free surfaces. That failed our check, as it did no better between like cases than predicting no change. Against 10 measured levels of dangling bonds at Si and SiC under SiO₂, HSE06 was 0.58 eV off on average (28% of the gap). That failed our check, as it did no better between like cases than predicting no change. On Si its +1/0 levels were on average 0.31 eV too low (28%), and its 0/−1 levels 0.13 eV too high (12%). On SiC those of a C adatom over a second-layer C, which may not be the measured centre, were 2.01 eV too high (62%). On the hollow site, which was tried afterwards, its +1/0 level was 0.43 eV too low (13%), and its 0/−1 level 0.92 eV too high (28%). Against 46 measured levels of main-group defects in bulk crystals, placed in the middle of such stacks' channels, HSE06 gave a value for 43, and was 0.13 eV off on average (7% of the gap). That missed our marks, but beat predicting no change between like cases. Against 24 measured levels of transition metals placed likewise, HSE06 was 0.18 eV off on average (13% of the gap). That passed our check. Against 9 measured levels in insulators, which are less surely assigned, HSE06 gave a value for 7, and was 0.54 eV off on average (8% of the insulator's calculated gap), mostly too low. That missed our marks, but beat predicting no change between like cases. Against 36 measured valence offsets at insulators, HSE06 was 0.73 eV off on average (36% of their size), mostly too low. That missed our marks, but beat predicting no change between like cases. HSE06's isotropic hyperfine couplings were a median of 22% from 9 measured ones. That missed our marks, but beat predicting no change between like cases. A 4×4 k-mesh moved r²SCAN's formation energies of seven defects by up to 0.03 eV (about 1%) in a stack on Si that is 12 Å wide, and a Si vacancy's by 0.18 eV (about 5%) in one of 11 Å. The search for forms had one round unless the method says two, and it can miss a lower one, above all in a glass. After one round, a harder search put some charge over 0.1 eV lower in r²SCAN in 18 of 70 random defects, by 0.55 eV on average (19% of those formation energies) and up to 1.3. After two, a third round did so in 8 of 50 others, by 0.47 eV on average (23% of those formation energies) and up to 1.0. A state with fewer than two unpaired electrons had our DFT code's light search for lower electronic states, and its standard one lowered none of 180 such states. In 139 defects, VASP's r²SCAN levels on the same structures differed by 0.02 eV on average (0.8% of the first layer's HSE06 gap). In 73 cases drawn at random, a wider search from another seed found a passivated form over 0.1 eV lower in r²SCAN for 21, by up to 3.44 eV (74% of its binding energy). In 69 cases, VASP's r²SCAN binding energy on the same structures differed by 0.03 eV on average (0.5%).", "notes": ["The passivated site is the clean stack's own, which was built round this H.", "In each charge the search preferred forms in which the passivant stays as a cap on that atom. One with other bonds can be lower.", "The lone interstitial: In HSE06's charge +1 it brings the new bonds C121–H295 and C145–H295. In HSE06's charge 0 it brings the new bonds C121–H295 and C145–H295. In HSE06's charge −1 it brings the new bonds C121–H295 and C145–H295.", "In HSE06 the conduction band of amorphous SiO₂ reaches into the gap of diamond, to 3.82 eV, so a level or a Fermi level over that lies in that band.", "Bare: At a level outside the gap of diamond, one of the two charges would in time give its carrier to those bands. It stays at the defect here, since this thin cell's gap is wider or its own atoms hold it.", "With the passivant: No other charge was run, as no form had an orbital at the defect that could take one in that range. This cell can't show a shallow level."], "conventions": "Edges, levels and orbitals count from each functional's own valence edge of diamond, where that layer comes nearest to the bare defect, though a lone interstitial inside that layer counts from the edge at its own place. A built-in field makes that edge vary with depth, which moves any energy that changes the charge. A binding energy is what it takes to remove the passivant, and a reaction energy is negative where passivation gives energy off. An energy at an edge or at mid-gap has the Fermi level there in diamond, and each defect in its lowest held charge. Atoms keep their numbers in the clean stack, added ones follow those, and z runs across the layers. Each near atom is at its periodic image nearest the defect, so a bond may cross the cell's edge. An IAO charge is an atom's charge in our DFT code's intrinsic atomic orbitals.", "band_edges_eV": {"HSE06": {"diamond": {"valence": 0.0, "conduction": 5.29}, "amorphous SiO₂": {"valence": -3.65, "conduction": 3.82}}, "HISS": {"diamond": {"valence": 0.0, "conduction": 6.02}, "amorphous SiO₂": {"valence": -3.89, "conduction": 4.65}}, "TASK": {"diamond": {"valence": 0.0, "conduction": 4.32}, "amorphous SiO₂": {"valence": -3.92, "conduction": 4.58}}, "r²SCAN": {"diamond": {"valence": 0.0, "conduction": 4.35}, "amorphous SiO₂": {"valence": -3.3, "conduction": 3.06}}, "G₀W₀ from HSE06, in the bulk crystal, on HSE06's scale, with no like correction to the defect's levels": {"known_error": "G₀W₀'s edges aren't shown to be better than the hybrids'. It has no vertex terms or vibrations, its gap of Si is 1.41 eV, or 26% over the 1.12 measured at room temperature, and a start from r²SCAN made seven crystals' gaps 6 to 15% narrower.", "diamond": {"valence": -0.88, "conduction": 5.21}}}, "binding_energy_eV": {"against a free H atom": {"with both in charge 0": {"HSE06": 4.51, "HISS": 4.55, "r²SCAN": 4.47}, "at the valence edge": {"HSE06": 4.51, "HISS": 4.47, "r²SCAN": 4.47}, "at mid-gap": {"HSE06": 4.51, "HISS": 4.55, "r²SCAN": 4.47}, "at the conduction edge": {"HSE06": 2.41, "HISS": 2.26, "r²SCAN": 2.77}}, "against interstitial H, as found at one place 3.0 Å into the diamond": {"at the valence edge, where HSE06 gives that the charge +1": {"HSE06": 5.7, "r²SCAN": 6.02}, "at mid-gap, where HSE06 gives that the charge 0": {"HSE06": 7.19, "r²SCAN": 6.97}, "at the conduction edge, where HSE06 gives that the charge −1": {"HSE06": 3.71, "r²SCAN": 4.28}}}, "reaction_energy_at_mid-gap_eV": {"exchanging atoms with H₂ molecules": {"HSE06": -2.25, "HISS": -2.29, "r²SCAN": -2.14}}, "effect on the gap of diamond": {"bare, it has a deep level in the gap; with the passivant, it is neutral across the gap": ["HSE06", "HISS", "r²SCAN"]}, "lowest_held_charges_as_the_Fermi_level_rises_through_that_gap": {"bare": {"HSE06": ["0", "−1"], "HISS": ["+1", "0", "−1"], "TASK": ["0", "−1"], "r²SCAN": ["0", "−1"]}, "passivated": {"HSE06": ["0"], "HISS": ["0"], "r²SCAN": ["0"]}}, "charge_transition_levels_eV": {"bare": {"+1/0": {"HSE06": -0.05, "HISS": 0.08, "TASK": -0.61, "r²SCAN": -0.41}, "0/−1": {"HSE06": 3.19, "HISS": 3.73, "TASK": 2.39, "r²SCAN": 2.65}}, "passivated": "No deep level was found."}, "agreement_of_the_functionals": {"spread_of_the_binding_energy_at_mid-gap": "0.08 eV, or 2% of HSE06's binding energy", "all_give_the_reaction_with_the_elements_one_sign": true, "all_give_one_effect_on_the_gap": true}, "bare_at_mid-gap_in_HSE06": [{"charge": "0", "net_spin_moment_mu_B": 1, "atoms": [{"atom": "C195", "bonds_angstrom": {"C170": 1.494, "C179": 1.496, "C169": 1.498}, "bond_angles_degrees": [113.8, 113.9, 114.0], "iao_charge": 0.0, "iao_charge_in_the_clean_stack": -0.16}], "largest_move_of_a_host_atom_angstrom": {"within 5 Å": 0.11, "beyond": 0.01}, "hirshfeld_spins": {"C195": 0.62}, "hyperfine_couplings_MHz": [{"atom": "C195", "isotope": "C-13", "isotropic": 222.5, "principal_values": [145.3, 145.3, 377.0]}, {"atom": "C150", "isotope": "C-13", "isotropic": 33.3, "principal_values": [27.9, 28.4, 43.6]}, {"atom": "C159", "isotope": "C-13", "isotropic": 33.3, "principal_values": [27.9, 28.5, 43.6]}, {"atom": "C170", "isotope": "C-13", "isotropic": -22.1, "principal_values": [-24.6, -24.0, -17.8]}], "localised_orbitals": [{"eV": -0.22, "spin": "up", "filling": 1.0, "share_on_the_near_atoms": 0.74, "largest_shares": {"C195": 0.45}}, {"eV": 3.28, "spin": "down", "filling": 0.0, "share_on_the_near_atoms": 0.86, "largest_shares": {"C195": 0.58}}], "included_correction_for_periodic_images_eV": 0.0}], "passivated_in_HSE06": [{"charge": "0", "net_spin_moment_mu_B": 0, "atoms": [{"atom": "C195", "bonds_angstrom": {"H201": 1.084, "C170": 1.526, "C179": 1.527, "C169": 1.529}, "bond_angles_degrees": [108.6, 108.7, 108.7, 110.1, 110.3, 110.4], "iao_charge": -0.16, "iao_charge_in_the_clean_stack": -0.16}, {"atom": "H201", "bonds_angstrom": {"C195": 1.084}, "iao_charge": 0.2, "iao_charge_in_the_clean_stack": 0.2}], "distances_across_the_defect_angstrom": {"C195–H201": 1.08}, "largest_move_of_a_host_atom_angstrom": {"within 5 Å": 0.0, "beyond": 0.0}, "included_correction_for_periodic_images_eV": 0.0, "near_atoms_angstrom": {"C195": [0.0, 0.0, -0.54], "H201": [0.0, 0.0, 0.54], "C170": [-1.25, 0.73, -1.02], "C179": [1.26, 0.73, -1.02], "C169": [0.0, -1.44, -1.04], "C184": [2.51, 0.01, -0.49], "C189": [-2.5, 0.01, -0.5], "C197": [1.24, -2.17, -0.53], "C187": [-1.25, -2.17, -0.52], "C200": [-1.25, 2.18, -0.5], "O252": [1.19, -2.15, 0.87], "O263": [-1.2, -2.15, 0.88], "O276": [2.45, 0.02, 0.93], "O292": [-2.45, 0.01, 0.92], "O262": [-1.23, 2.13, 0.91], "O240": [1.27, 2.13, 0.9], "C159": [1.26, 0.74, -2.56], "C150": [-1.26, 0.74, -2.56], "C149": [0.0, -1.45, -2.57]}}], "hydrogen's_vibrations_in_r²SCAN": {"charge": "0", "stretches_with_only_that_bond's_atoms_moving_per_cm": [{"bond": "C195–H201", "length_angstrom": 1.085, "with_H": {"harmonic": 3145, "anharmonic_fundamental": 3031}, "with_D": {"harmonic": 2309, "anharmonic_fundamental": 2247}}], "harmonic_modes_of_its_H_with_all_other_atoms_held_per_cm": [1214, 1221, 3037], "their_zero_point_energy_eV": {"H": 0.339, "D": 0.24}}, "run_times": ["r²SCAN relaxation in our DFT code, 4 runs (293 to 294 atoms): 35 to 140 s each on 16 vCPUs (AMD EPYC, Intel Xeon).", "search of the defect's forms with the learned potential PET-MAD, 4 runs (293 to 295 atoms): 219 to 666 s each on 16 vCPUs (AMD EPYC, Intel Xeon).", "r²SCAN single point with a search for lower states in our DFT code, 4 runs (293 to 294 atoms): 80 to 803 s each on 16 vCPUs (AMD EPYC, Intel Xeon).", "r²SCAN rough single points on the proposed forms in our DFT code, 10 runs (293 to 295 atoms): 70 to 123 s each on 16 vCPUs (AMD EPYC, AMD EPYC 9755, Intel Xeon, Intel Xeon 6975P-C).", "HSE06 relaxation in our DFT code (294 atoms): 226 s on 16 vCPUs (AMD EPYC).", "HSE06 single point with a search for lower states in our DFT code (294 atoms): 32 s on one H200.", "HSE06 relaxation in our DFT code, 7 runs (293 to 295 atoms): 12 to 18 s each on one H100.", "HSE06 single point with a search for lower states in our DFT code, 3 runs (293 atoms): 1,085 to 1,918 s each on 16 vCPUs (Intel Xeon).", "HISS single point with a search for lower states in our DFT code, 3 runs (293 atoms): 1,549 to 3,087 s each on 16 vCPUs (AMD EPYC 9755, Intel Xeon).", "HISS single point with a search for lower states in our DFT code (294 atoms): 50 s on one H200.", "TASK single point with a search for lower states in our DFT code, 4 runs (293 to 294 atoms): 69 to 180 s each on 16 vCPUs (AMD EPYC, Intel Xeon).", "r²SCAN relaxation in our DFT code, 23 runs (294 to 295 atoms): 9 to 16 s each on one H100.", "relaxations with a learned potential, and not DFT, 7 runs (294 to 295 atoms): 7 to 23 s each on one shared H100.", "r²SCAN single point with a search for lower states in our DFT code, 4 runs (294 to 295 atoms): 10 to 17 s each on one H100.", "HSE06 single point with a search for lower states in our DFT code, 4 runs (294 to 295 atoms): 27 to 31 s each on one H100.", "HISS single point with a search for lower states in our DFT code (294 atoms): 42 s on one H100.", "r²SCAN displacements of hydrogen in our DFT code (294 atoms): 407 s on 16 vCPUs (AMD EPYC 9755)."]}